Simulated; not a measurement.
{"formula": "MgZn5Ga8", "space_group": "I-4", "property": "plasma frequency and Fermi velocity", "method": {"name": "r²SCAN", "program": "The DFT code and BoltzTraP2 26.3.1", "known_error": "In our tests on 28 metals, its plasma frequencies missed the measured ones by 13% in the median and were mostly too high, most of all in the magnets Fe and FeSn, at 1.7 and 2.6 times the measured."}, "notes": ["BoltzTraP2 interpolated the bands from 910 irreducible k-points. The sums over the Fermi surface are at 300 K, without spin–orbit coupling. The plasma frequency is Drude's, unscreened. All electrons are taken to have one mean free path λ, which isn't calculated. Correlations that make electrons heavier are left out."], "structure": {"cell": {"a": 8.376, "c": 6.979}, "sites": [["Mg", "2a", 0, 0, 0], ["Zn", "2c", 0, 0.5, 0.25], ["Zn", "8g", 0.1056, 0.3441, 0.8544], ["Ga", "8g", 0.0581, 0.8276, 0.3498], ["Ga", "8g", 0.1631, 0.6786, 0.0136]], "relaxed_in": "r²SCAN", "starting_structure": "a calculated one from the Alexandria database"}, "values": {"plasma_frequency_eV": 3.35, "rms_fermi_velocity_1e5_m_per_s": 7.14, "resistivity_times_mean_free_path_1e-16_ohm_m2": 33.6, "lowest_plasma_frequency_eV": 3.29, "highest_plasma_frequency_eV": 3.46, "resistivity_times_mean_free_path_along_best_axis_1e-16_ohm_m2": 31.6, "resistivity_times_mean_free_path_along_worst_axis_1e-16_ohm_m2": 34.7}, "ground_state": {"method": "r²SCAN", "program": "dft", "energy_above_hull_meV_per_atom": 67, "magnetic_order": "none"}, "notes_on_the_results": {"notes": ["The plasma frequency is 3.29 eV in the ab plane and 3.46 along c, with a root mean square of 3.35. On their own k-mesh, these sums have 0.15 states per eV and atom at the Fermi level.", "The resistivity times λ is 34.7 × 10⁻¹⁶ Ω m² in the ab plane and 31.6 along c, with a harmonic mean of 33.6."]}, "run_times": {"this_property": ["r²SCAN single point with band energies, 7 runs (14 atoms, 192 k-points): from 10 s (bands at 46 k-points) to 59 s (bands at 910 k-points) on 16 vCPUs, summing to 4.2 min.", "BoltzTraP2, band interpolation and Boltzmann transport, 4 runs (14 atoms, 5 bands): from 7 s (46 irreducible k-points) to 13 s (910 irreducible k-points) on 4 vCPUs (Intel Xeon), summing to 36 s.", "Together these used 69 vCPU-minutes."]}}